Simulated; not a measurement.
{"material": "amorphous Co₄₈Fe₃₀Nb₁₁P₁₁", "nominal_atomic_percent": {"Co": 48.0, "Fe": 30.0, "Nb": 11.0, "P": 11.0}, "how_its_cells_were_made": "The learned potential PET-OMat-S 1.0 cooled 4 melts of about 100 atoms (starting temperature 1800 to 2000 K) at 20 to 22 K/ps, with its pressure corrected to DFT's, to 45% of their starting temperature, and then to 300 K in a few ps. VASP, in r²SCAN at one k-point, with collinear spin from a ferromagnetic start, then relaxed each glass's atoms and volume at 0 K. So fast a quench leaves more disorder than a real glass has, and the composition may really crystallise or unmix.", "cell": "Number 1 of 4. One cell's values scatter about the glass's.", "atoms_in_the_cell": {"Co": 48, "Fe": 30, "Nb": 11, "P": 11}, "structure": {"method": "A learned potential's quench, relaxed in r²SCAN by VASP.", "cubic_cell_side_angstrom": 10.633, "positions_angstrom": {"Co": [[4.14, 2.69, 3.18], [0.82, 1.57, 10.62], [0.66, 3.2, 8.99], [3.11, 2.34, 10.06], [7.5, 4.58, 7.48], [1.76, 3.77, 0.78], [1.82, 7.67, 2.77], [5.62, 6.67, 2.29], [9.03, 0.24, 6.54], [6.49, 8.88, 1.89], [7.28, 2.29, 6.73], [1.04, 4.28, 6.88], [1.95, 3.6, 3.27], [4.22, 8.61, 2.79], [5.67, 4.83, 0.5], [2.73, 7.92, 6.57], [8.67, 2.88, 9.11], [0.46, 9.83, 9.92], [1.14, 1.36, 4.13], [9.24, 0.81, 0.05], [9.83, 3.89, 0.39], [10.16, 1.09, 8.47], [4.26, 6.74, 0.19], [5.9, 7.95, 4.45], [0.81, 1.89, 6.64], [0.11, 7.78, 0.94], [6.74, 7.12, 0.17], [7.46, 3.06, 0.68], [9.35, 6.08, 4.17], [5.14, 7.42, 6.9], [5.74, 0.51, 7.48], [3.79, 9.3, 8.47], [2.67, 10.58, 0.1], [10.25, 9.82, 4.56], [3.54, 0.56, 3.9], [9.43, 8.15, 6.45], [8.35, 10.28, 2.54], [3.01, 3.9, 8.21], [2.36, 1.62, 1.87], [1.94, 0.82, 8.63], [7.62, 0.83, 8.86], [10.22, 7.67, 8.95], [8.42, 7.51, 2.22], [9.75, 5.03, 8.67], [7.09, 9.08, 6.73], [0.64, 7.61, 5.16], [5.19, 3.57, 6.71], [9.48, 3.08, 6.92]], "Fe": [[3.75, 1.71, 7.42], [4.65, 0.62, 9.61], [2.71, 3.01, 5.51], [8.67, 3.74, 2.95], [8.99, 9.6, 8.44], [10.57, 3.73, 4.71], [5.39, 5.39, 8.34], [5.92, 4.27, 2.96], [2.38, 8.24, 0.43], [6.45, 9.46, 9.07], [4.54, 0.45, 1.78], [6.0, 10.34, 3.63], [3.28, 6.58, 8.7], [3.6, 7.11, 4.57], [6.59, 1.96, 3.02], [9.23, 6.29, 0.01], [3.37, 5.44, 6.49], [0.19, 2.61, 2.24], [7.52, 6.79, 5.93], [7.8, 4.11, 5.16], [4.89, 2.69, 0.98], [5.29, 1.83, 5.1], [8.1, 8.83, 4.41], [9.65, 5.61, 6.4], [4.83, 9.05, 0.33], [1.57, 5.55, 4.71], [1.03, 6.54, 7.34], [5.61, 5.54, 5.39], [2.03, 9.38, 4.5], [7.77, 5.35, 1.57]], "Nb": [[0.25, 10.39, 2.04], [0.8, 9.72, 7.0], [0.16, 5.49, 2.26], [7.8, 7.08, 8.4], [1.21, 5.81, 10.06], [9.17, 1.52, 4.42], [4.52, 9.69, 5.85], [6.73, 0.57, 0.64], [3.15, 5.66, 2.11], [8.67, 8.95, 0.18], [5.84, 2.87, 9.06]], "P": [[1.76, 8.28, 8.82], [5.31, 7.64, 9.09], [7.0, 0.34, 5.56], [7.53, 4.84, 9.8], [3.64, 4.57, 10.29], [8.73, 1.72, 1.94], [10.29, 8.05, 3.18], [3.83, 4.64, 4.29], [2.61, 9.88, 2.23], [7.22, 6.1, 3.75], [2.47, 0.63, 5.85]]}}, "density": {"method": "The volume that VASP's r²SCAN gave after the learned potential's quench.", "known_error": "Against 31 measured amorphous metals it was 3% high on average, and its root-mean-square error in a change was 9%.", "g_per_cm3": 8.1}}